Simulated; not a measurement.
{"formula": "Cr3Al", "space_group": "Fm-3m", "property": "magnetic ground state among collinear orders", "method": {"name": "r²SCAN", "program": "dft", "known_error": "On insulators without a U in our tests, it told rightly whether a magnet has a net moment or is an antiferromagnet in 124 of 135, missed measured ordered moments by 0.4 μB on average, and gave an order to 9 of 22 that really have none. Its competing phases and elements may have used any of our builds. Put on one zero, their energies agreed within 0.13 meV per atom in nine of ten, but about one magnetic run in fifty ended in another state."}, "notes": ["The moments are spins alone, and a site's is that within a sphere whose radius is about 0.4 of its atom's shortest bond.", "A label such as Cr1 counts that element's sites, in the structure's order.", "r²SCAN puts the magnetic metals Cr, Fe and Co too low in energy beside many of their compounds, so one that has been made can seem unstable, most of all where that element is among its competing phases."], "caution": "Some of these results are doubtful; see the notes after them.", "structure": {"cell": {"a": 6.003}, "sites": [["Cr", "4a", 0, 0, 0], ["Cr", "8c", 0.25, 0.25, 0.25], ["Al", "4b", 0.5, 0.5, 0.5]], "relaxed_in": "r²SCAN", "starting_structure": "a calculated one from the Open Quantum Materials Database"}, "values": {"magnetic_order": "ferrimagnetic", "kind_of_order_is_decided_in_this_method": true, "net_moment_μB_per_formula_unit": 3.0, "magnetisation_T": 0.65, "site_moments_μB": {"Cr1": -2.58, "Cr2": 2.69}, "list_of_orders": [{"order": "the ground state's order (spins opposed in all of the Cr1–Cr2 pairs at 2.60 Å and none of the Cr2–Cr2 pairs at 3.00 Å)", "energy_meV_per_magnetic_atom": 0}, {"order": "spins opposed in 3/4 of the Cr1–Cr2 pairs at 2.60 Å and half of the Cr2–Cr2 pairs at 3.00 Å", "energy_meV_per_magnetic_atom": 263}, {"order": "spins opposed in half of the Cr1–Cr2 pairs at 2.60 Å and all of the Cr2–Cr2 pairs at 3.00 Å", "energy_meV_per_magnetic_atom": 362}]}, "ground_state": {"method": "r²SCAN", "program": "dft", "energy_above_hull_meV_per_atom": 23}, "notes_on_the_results": {"notes": ["By their coarse meshes of k-points, the list's energies can be several meV off.", "Spins are opposed in all of the Cr1–Cr2 pairs at 2.60 Å and in none of the Cr2–Cr2 pairs at 3.00 Å.", "This is the lowest state found from eight collinear starts. The list's distances and energies, per Cr, are from rougher runs with fewer k-points, on the structure relaxed from parallel spins. Some spins of a parallel start turned over by themselves, so there is no relaxed parallel state to compare with. The list leaves out further states, from +453 up.", "Calculated moments can open a gap as narrow as this crystal's in one that is really a metal, as r²SCAN's do in TaSe₂, though a real gap may also be wider."]}}